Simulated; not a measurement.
{"material": "amorphous In₁₁Sn₇S₈₂", "nominal_atomic_percent": {"In": 11.0, "S": 82.0, "Sn": 7.0}, "how_its_cells_were_made": "A learned potential (a NEP) cooled 6 melts of about 100 atoms (starting temperature 1200 K) at 0.7 K/ps, under 0.3 GPa, and another, PET-MAD, annealed them. VASP, in r²SCAN+rVV10 without spin, then relaxed each glass's atoms and volume at 0 K. The melts were cooled under a load, which was chosen to bring six trial glasses near their measured densities. So fast a quench leaves more disorder than a real glass has, and the composition may really crystallise or unmix.", "cell": "Number 6 of 6. One cell's values scatter about the glass's.", "atoms_in_the_cell": {"In": 10, "S": 80, "Sn": 7}, "structure": {"method": "A learned potential's quench, last relaxed in r²SCAN+rVV10 by our DFT code.", "cubic_cell_side_angstrom": 13.539, "positions_angstrom": {"In": [[12.4, 0.75, 11.17], [8.57, 11.34, 12.58], [10.59, 4.08, 11.32], [9.8, 7.84, 12.07], [9.67, 12.1, 8.8], [7.98, 6.14, 9.36], [12.19, 10.56, 11.09], [0.93, 11.94, 0.46], [7.3, 5.65, 13.1], [8.92, 1.93, 8.74]], "S": [[12.91, 8.95, 9.14], [6.48, 6.64, 1.69], [3.89, 4.09, 5.56], [13.45, 12.17, 5.39], [2.22, 8.01, 11.68], [6.26, 0.49, 12.95], [2.63, 12.08, 12.16], [12.03, 6.78, 6.29], [1.18, 1.5, 10.92], [0.6, 4.24, 5.91], [12.1, 12.49, 9.42], [11.03, 2.42, 3.32], [6.31, 2.53, 3.23], [12.27, 12.28, 12.97], [5.32, 10.45, 0.18], [12.98, 2.14, 2.9], [9.09, 13.36, 0.43], [8.35, 7.69, 7.51], [10.28, 12.64, 3.45], [10.31, 10.63, 3.82], [3.95, 11.97, 7.01], [4.8, 1.36, 4.0], [8.55, 13.0, 2.36], [9.73, 0.34, 6.93], [8.5, 0.08, 10.59], [1.19, 5.9, 2.28], [2.14, 3.37, 0.59], [9.46, 5.18, 3.21], [9.81, 5.53, 13.28], [1.58, 9.65, 1.21], [2.67, 9.41, 10.26], [9.59, 3.99, 6.49], [7.94, 2.22, 4.41], [9.41, 7.04, 4.22], [4.98, 0.82, 11.49], [2.64, 6.91, 7.7], [7.25, 7.42, 11.39], [13.27, 4.84, 11.45], [11.36, 2.28, 13.1], [10.73, 10.4, 7.03], [1.65, 0.25, 1.92], [2.39, 5.41, 0.7], [3.33, 4.57, 10.98], [5.47, 5.4, 8.37], [7.26, 11.36, 8.13], [4.49, 3.59, 9.74], [3.92, 12.33, 9.0], [3.27, 2.69, 8.4], [7.87, 4.02, 5.59], [4.87, 8.5, 5.7], [2.17, 3.23, 4.95], [1.59, 11.13, 10.7], [0.16, 10.14, 5.8], [8.13, 3.83, 10.27], [11.27, 2.45, 9.56], [10.6, 6.46, 9.93], [6.22, 10.82, 11.91], [0.29, 9.28, 2.71], [5.68, 6.72, 5.03], [1.49, 9.45, 4.43], [11.34, 7.6, 4.53], [4.33, 5.54, 4.05], [5.83, 3.64, 13.19], [4.77, 13.2, 2.82], [12.25, 8.45, 12.64], [1.09, 6.03, 8.66], [13.28, 3.11, 7.36], [12.84, 5.7, 1.46], [6.49, 1.47, 7.79], [9.26, 10.33, 5.57], [4.79, 9.74, 4.05], [4.31, 6.92, 8.96], [9.14, 9.4, 0.62], [10.95, 4.29, 4.26], [0.93, 13.22, 6.8], [6.75, 10.14, 3.56], [3.6, 0.22, 1.23], [9.69, 10.13, 10.69], [2.86, 13.52, 6.15], [7.3, 2.26, 13.41]], "Sn": [[6.89, 8.96, 1.4], [1.07, 3.51, 9.54], [13.54, 7.23, 10.86], [6.25, 13.22, 9.47], [13.21, 3.38, 0.69], [10.73, 8.03, 8.0], [7.39, 13.1, 6.12]]}}, "density": {"method": "The volume that VASP's r²SCAN+rVV10 gave after the learned potential's quench.", "known_error": "It was about 4% under the measured density in 32 chalcogenide glasses and films.", "g_per_cm3": 3.04}, "thermal_conductivity": {"method": "Calculated by the harmonic theory of Allen and Feldman, in r²SCAN+rVV10 without spin, by our plane-wave PAW DFT code. That relaxed the cell's atoms again at its volume, to 0.003 eV/Å, and found its force constants by perturbation theory, at 300 eV and Γ. They were interpolated to 4×4×4 wavevectors. The long-ranged forces of the Born charges are left out in this cell, where the filled and empty levels at that k-point, which may be a defect's, lie within 0.5 eV, and the levels there are smeared by 0.05 eV. A mode's diffusivity sums its couplings to the others by the heat flux, and we gave that sum's delta function a Gaussian's standard deviation of 0.66 meV, which is four spacings of the lower half of the modes. The modes have Bose–Einstein statistics, and the structure is frozen at every temperature. Anharmonicity, the long free paths of sound waves, any electrons' heat and a film's interfaces are left out.", "known_error": "It usually reads low, and it failed its check on changes. For about 35 chalcogenide glasses and films at room temperature, it gave a median of about 0.75 of the measured value, and 0.6 to 1.15 for eight in ten. Most bulk selenides read about 0.7, as did Ge₂Sb₂Te₅, the best-measured film, while one laboratory's films and two Te-rich glasses mostly read high. It followed the changes among bulk Ge–Ga–Se glasses, but among like tellurides it did worse than assuming none. Other temperatures are unchecked, and many such glasses soften or crystallise below 600 K.", "at_300_k_w_per_m_k": 0.18, "along_x_y_and_z_at_300_k_w_per_m_k": [0.165, 0.226, 0.15], "by_temperature_w_per_m_k": {"100 K": 0.152, "150 K": 0.167, "200 K": 0.174, "250 K": 0.178, "300 K": 0.18, "400 K": 0.183, "500 K": 0.184, "600 K": 0.184}}, "run_times": ["r²SCAN+rVV10 relaxation, perturbation theory and Allen–Feldman sums in our DFT code (97 atoms): 447 s on 16 vCPUs (AMD EPYC)."]}